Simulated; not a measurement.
{"formula": "Sc5Ag4Au", "space_group": "P4/mmm", "property": "orbital make-up of the electronic states", "method": {"name": "r²SCAN, with Löwdin's projections of the states", "program": "our DFT code", "known_error": "In our tests on 61 crystals, our DFT code and VASP agreed within 0.05 eV on a centre and 1 point on a share nine times in ten, but another choice of orbitals often changes a share by 10 to 60% of itself, and typically moves a centre by 0.1 eV, or by 0.3 for an early metal's d and 0.7 for a metal's p."}, "notes": ["Our DFT code projects the states on free atoms' orbitals, made orthogonal by Löwdin's method, and our own script averages over energy, so counts and shares are approximate.", "A shell's centre is the mean energy of the middle 80% of its filled states, over all its element's atoms, and its marks are the means around their 10% and 90% points. Its count includes its share of the bonds, so a formally empty shell has one too.", "Energies are from the Fermi level, and states are counted down to −12 eV, or −17 for Sc 3d. A shell may have gaps between its marks, so its centre is a mean and needn't be a level. Weight in a distant band can pull a mark far out, and the centre too.", "Densities of states are of both spins, and are converged to about 5%, except beside narrow peaks and in dips. Those at the Fermi level are averaged over about 0.1 eV, so beside a steep edge they take in its tail.", "The rest of the states lies in shells that aren't named, such as most elements' outer s, or in no orbital, as between the atoms. Most metals' empty p shells aren't projected on, so their neighbours' counts and shares take in part of that weight.", "The d shell of Sc is wide enough to take in part of the neighbours' states, so its weight in the filled states and at the Fermi level can be too high.", "These states are calculated without spin–orbit coupling, which would split Au 5d."], "values": {"filled_shells": {"Sc 3d": {"electrons_per_atom": 1.9, "centre_eV": -1.9, "lower_mark_eV": -5.5, "upper_mark_eV": -0.2}, "Ag 4d": {"electrons_per_atom": 9.7, "centre_eV": -5.35, "lower_mark_eV": -5.8, "upper_mark_eV": -4.7}, "Au 5d": {"electrons_per_atom": 9.6, "centre_eV": -5.26, "lower_mark_eV": -6.0, "upper_mark_eV": -4.2}}, "states_at_the_fermi_level_per_eV_per_atom": 0.67, "mean_states_per_eV_per_atom_in_ranges_from_the_fermi_level": {"−1.5 to 0 eV": 0.58, "−0.3 to 0 eV": 0.65, "0 to 0.3 eV": 0.79, "0 to 1.5 eV": 1.16}, "shares_at_the_fermi_level_percent": {"Sc 3d": 65, "Ag 4d": 4, "Au 5d": 1, "the rest": 30}, "states_at_the_fermi_level_per_eV_per_atom_of_its_element": {"Sc 3d": 0.88, "Ag 4d": 0.065, "Au 5d": 0.084}}, "structure": {"cell": {"a": 3.41, "c": 17.041}, "sites": [["Sc", "1a", 0, 0, 0], ["Sc", "2g", 0, 0, 0.2011], ["Sc", "2g", 0, 0, 0.4027], ["Ag", "2h", 0.5, 0.5, 0.1], ["Ag", "2h", 0.5, 0.5, 0.3011], ["Au", "1d", 0.5, 0.5, 0.5]], "relaxed_in": "r²SCAN", "starting_structure": "a calculated one from the Alexandria database"}, "ground_state": {"method": "r²SCAN", "program": "our DFT code", "energy_above_hull_meV_per_atom": 20, "magnetic_order": "none"}, "notes_on_the_results": {"notes": ["Within 1.5 eV of the Fermi level the density of states, per eV and atom and averaged over about 0.1 eV, is highest (2.12) at +0.55 eV. It stays above half of that from +0.33 to +0.72 eV. Within 1.5 eV of the Fermi level it is lowest (0.25) at the lower end of that range."]}, "run_times": {"this_property": ["Our DFT code, r²SCAN single point with density of states (10 atoms, 300 k-points, 1,444-point k-mesh for the density of states): 16 s on 16 vCPUs (AMD EPYC)."]}}